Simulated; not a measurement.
{"formula": "CaAu2F8", "space_group": "P4/mcc", "property": "lattice thermal conductivity", "of": {"temperature_K": 300}, "method": {"name": "the phonons' Boltzmann equation with three-phonon, four-phonon and isotope scattering, and wave-like tunnelling between branches, on forces from r²SCAN", "program": "The DFT code, phono3py 4.13 and FourPhonon 1.3, with our own scripts for the force constants", "known_error": "In our test of r²SCAN near 300 K on 7 crystals with such strongly damped phonons, it was typically a factor of 1.4 from the measured value, and mostly too low."}, "notes": ["The crystal is taken as perfectly ordered, and any mixing of its elements on one kind of site, as in a solid solution, would usually lower the conductivity, and greatly if their masses differ widely.", "The conductivity is a mean over directions, for the perfect lattice as it is at 0 K, whether or not that survives to this temperature.", "The force constants were fitted to the forces in 62 randomly displaced supercells, with Born charges found by perturbation theory with r²SCAN.", "The strongest bonds set the cubic forces' share, which says little of a loosely held atom.", "The carriers' medians are weighted by the heat that each mode carries, and that of the free path needn't be the product of the other two. These medians follow whichever modes still carry the heat, so more scattering can raise them.", "Branches are counted from the lowest at each wavevector.", "The phonons' mesh has 245 wavevectors, and a listed mode's share of the heat is that of all its equivalent wavevectors together. The modes nearest Γ also stand for the longer waves that the mesh misses, so their shares, and those of the lowest frequencies, depend on the mesh. The four-phonon rates are sampled at random, so the lifetime and share of a mode that is scattered mostly that way can be far off.", "Tunnelling between branches is in the conductivity, and is left out of the shares of the heat and of the medians.", "Wavevectors q are in the reciprocal axes of the conventional cell.", "The values leave out spin–orbit coupling.", "The remaining notes are on the crystal's structure and ground state.", "In our tests on compounds of Rh, Ir, Pd, Pt or Au with oxygen or a halogen, the gap in r²SCAN was typically 30 to 50% narrower than HSE06's, which may itself be too wide."], "caution": "Some of these results are doubtful; see the notes after them.", "values": {"conductivity_W_per_m_K": 1.5, "conductivity_by_axis_W_per_m_K": {"a": 1.3, "b": 1.3, "c": 2.0}, "isotopically_pure_conductivity_W_per_m_K": 1.5, "conductivity_in_100_nm_grains_W_per_m_K": 1.3, "conductivity_by_axis_within_one_100_nm_grain_W_per_m_K": {"a": 1.1, "b": 1.1, "c": 1.6}, "frequency_below_which_heat_is_carried_in_100_nm_grains_cm-1": {"50%": 38, "90%": 216}, "percent_of_heat_by_the_lowest_three_branches_in_100_nm_grains": 55, "lattice_thermal_diffusivity_mm2_per_s": 0.71, "isochoric_heat_capacity_MJ_per_m3_K": 2.16, "heat_carriers": {"median_free_path_nm": 15, "median_speed_km_per_s": 1.6, "median_lifetime_ps": 10, "percent_of_heat_capacity_that_carries_half_the_heat": 0.93}, "frequency_below_which_heat_is_carried_cm-1": {"50%": 30, "90%": 192}, "percent_of_heat_by_frequency_cm-1": {"0 to 25": 36, "25 to 50": 36, "50 to 75": 9, "75 to 100": 2, "100 to 125": 1, "125 to 150": 2, "150 to 175": 2, "175 to 200": 2, "200 to 225": 2, "225 to 250": 2, "over 250": 5}, "percent_of_heat_by_branch": {"1": 22, "2": 21, "3": 20, "4": 5, "5": 6, "6": 1, "7 to 66": 25}, "modes_that_carry_the_most_heat": [{"branch": 3, "at": "q = (1/7, 0, 1/5)", "equivalent_wavevectors": 8, "frequency_cm-1": 30, "speed_km_per_s": 2.7, "lifetime_ps": 13, "percent_of_heat": 4.8}, {"branch": 3, "at": "q = (1/7, 0, 0)", "equivalent_wavevectors": 4, "frequency_cm-1": 21, "speed_km_per_s": 2.5, "lifetime_ps": 23, "percent_of_heat": 4.8}, {"branch": 3, "at": "q = (0, 0, 1/5)", "equivalent_wavevectors": 2, "frequency_cm-1": 21, "speed_km_per_s": 3.2, "lifetime_ps": 39, "percent_of_heat": 4.7}, {"branch": 2, "at": "q = (1/7, 0, 1/5)", "equivalent_wavevectors": 8, "frequency_cm-1": 19, "speed_km_per_s": 1.8, "lifetime_ps": 23, "percent_of_heat": 4.0}, {"branch": 1, "at": "q = (1/7, 0, 1/5)", "equivalent_wavevectors": 8, "frequency_cm-1": 18, "speed_km_per_s": 1.6, "lifetime_ps": 24, "percent_of_heat": 3.4}, {"branch": 1, "at": "q = (1/7, 0, 0)", "equivalent_wavevectors": 4, "frequency_cm-1": 13, "speed_km_per_s": 1.6, "lifetime_ps": 37, "percent_of_heat": 3.2}, {"branch": 2, "at": "q = (1/7, 0, 0)", "equivalent_wavevectors": 4, "frequency_cm-1": 16, "speed_km_per_s": 1.8, "lifetime_ps": 27, "percent_of_heat": 3.1}, {"branch": 1, "at": "q = (0, 0, 1/5)", "equivalent_wavevectors": 2, "frequency_cm-1": 13, "speed_km_per_s": 1.9, "lifetime_ps": 56, "percent_of_heat": 2.5}], "heat_capacity_weighted_anharmonic_linewidth_percent_of_frequency": 4.6, "that_linewidth_without_four_phonon_scattering_percent": 2.9, "cubic_forces_at_classical_thermal_displacements_percent_of_harmonic": 17, "four_phonon_percent_of_heat_carrying_phonons_scattering": 18, "tunnelling_percent_of_conductivity": 24}, "structure": {"cell": {"a": 5.806, "c": 10.513}, "sites": [["Ca", "2a", 0, 0, 0.25], ["Au", "4e", 0, 0.5, 0], ["F", "16n", 0.1417, 0.3072, 0.1278]], "relaxed_in": "r²SCAN", "starting_structure": "a guess, made by putting other elements into another crystal's structure, and relaxing or resizing it with learned potentials"}, "ground_state": {"method": "r²SCAN", "program": "dft", "energy_above_hull_meV_per_atom": 0, "magnetic_order": "none"}, "notes_on_the_results": {"notes": ["The conductivity would be 21% higher without four-phonon scattering, and unchanged in the relaxation-time approximation.", "Our own correction for the longest sound waves, which phono3py's mesh samples poorly, gives 12% of the conductivity.", "The grains' walls are taken to scatter every phonon. The conductivity in grains includes 0.36 W/(m K) of tunnelling, which was calculated again with the walls' scattering added to the modes' widths. The values by axis within one grain include tunnelling.", "Tunnelling isn't calculated again for the mean values without four-phonon scattering and with one isotope of each element, but is held at 0.36 W/(m K).", "By the fitted force constants, the lowest optical mode at Γ is 50 cm⁻¹, with 92% of its kinetic energy on F; and the lowest mode of the waves that double the cell, at M, is 24 cm⁻¹, moving the atoms mostly perpendicular to c, with 74% of its kinetic energy on Au and 26% on F. Under 40 cm⁻¹ the fit can be off by tens of cm⁻¹, and can hide a weak instability. A mode can be low because its atoms are heavy, so these shares needn't show which atom is held most loosely.", "At 300 K its phonons are strongly damped. Heat then also shifts their frequencies, which is left out, and can change the value by a third or more.", "A separate calculation of its harmonic spectrum, by frozen waves, found no imaginary mode at its own wavevectors."]}, "run_times": {"this_property": ["Drawing of randomly displaced supercells: 2 s on 4 vCPUs (Intel Xeon).", "r²SCAN single point, 52 runs: from 9 s (88 atoms, 2 k-points) to 43 s (110 atoms, 6 k-points) on 16 vCPUs, summing to 16 min.", "r²SCAN single point, 14 runs: from 17 s (66 atoms, 2 k-points) to 26 s (110 atoms, 1 k-point) on 4 vCPUs (AMD EPYC), summing to 5.0 min.", "r²SCAN DFPT permittivity and Born charges with their ground state (22 atoms, 75 k-points, further k-points of its own for the field's response): 27 s on 16 vCPUs (AMD EPYC).", "phono3py and FourPhonon, phonon Boltzmann transport with three-phonon scattering and randomly sampled four-phonon processes, after a fit of force constants to given forces (22 atoms, 245 three-phonon q-points): 3.4 min on 16 vCPUs (AMD EPYC).", "Together these used 5.7 vCPU-hours."]}}